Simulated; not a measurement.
{"formula": "K4SrCl6", "space_group": "R-3c", "property": "orbital make-up of the electronic states", "method": {"name": "r²SCAN+rVV10, with Löwdin's projections of the states", "program": "our DFT code", "known_error": "In our tests on 61 crystals, our DFT code and VASP agreed within 0.05 eV on a centre and 1 point on a share nine times in ten, but another choice of orbitals often changes a share by 10 to 60% of itself, and typically moves a centre by 0.1 eV, or by 0.3 for an early metal's d and 0.7 for a metal's p."}, "notes": ["Our DFT code projects the states on free atoms' orbitals, made orthogonal by Löwdin's method, and our own script averages over energy, so counts and shares are approximate.", "A shell's centre is the mean energy of the middle 80% of its filled states, over all its element's atoms, and its marks are the means around their 10% and 90% points. Its count includes its share of the bonds, so a formally empty shell has one too.", "Energies are from the valence-band top, and states are counted down to −17 eV. A shell may have gaps between its marks, so its centre is a mean and needn't be a level. Weight in a distant band can pull a mark far out, and the centre too.", "The shares of the highest filled and the lowest empty state are means over any states that are degenerate with them. Those within 0.3 eV can differ, since a flatter band nearby can outweigh that state.", "The empty d shell of Sr is projected on for the shares, and not for the counts.", "The d shell of Sr is wide enough to take in part of the neighbours' states, so its weight in the filled states can be too high.", "The remaining notes are on the crystal's structure and ground state.", "The gap of a halide in r²SCAN+rVV10 is typically 25 to 35% too narrow, by our tests."], "caution": "Some of these results are doubtful; see the notes after them.", "values": {"filled_shells": {"K 3p": {"electrons_per_atom": 6.0, "centre_eV": -11.2, "lower_mark_eV": -11.3, "upper_mark_eV": -11.1}, "Cl 3p": {"electrons_per_atom": 5.8, "centre_eV": -0.72, "lower_mark_eV": -1.3, "upper_mark_eV": -0.1}}, "shares_within_0.3_eV_of_the_valence_band_top_percent": {"Cl 3p": 98, "Sr 4d": 1, "the rest": 1}, "shares_within_0.3_eV_of_the_conduction_band_bottom_percent": {"Cl 3p": 2, "Sr 4d": 1, "the rest": 97}, "shares_of_the_highest_filled_state_percent": {"Cl 3p": 99, "the rest": 1}, "shares_of_the_lowest_empty_state_percent": {"Sr 4d": 1, "the rest": 99}}, "structure": {"cell": {"a": 12.314, "c": 15.117}, "sites": [["K", "6a", 0, 0, 0.25], ["K", "18e", 0.3747, 0, 0.25], ["Sr", "6b", 0, 0, 0], ["Cl", "36f", 0.0315, 0.1995, 0.3903]], "relaxed_in": "r²SCAN+rVV10", "starting_structure": "a calculated one from the Alexandria database"}, "ground_state": {"method": "r²SCAN+rVV10", "program": "our DFT code", "energy_above_hull_meV_per_atom": 45, "magnetic_order": "none"}, "notes_on_the_results": {"notes": ["The highest energy at which K 3p holds most of the states is −11.03 eV, and the next band begins 9.35 eV above that.", "The rest of the states lies in shells that aren't named, such as most elements' outer s, or in no orbital, as between the atoms. At the conduction-band bottom it is so large that the named shells are a poor description. Most metals' empty p shells aren't projected on, so their neighbours' counts and shares take in part of that weight."]}, "run_times": {"this_property": ["Our DFT code, r²SCAN+rVV10 single point with density of states, 2 runs (22 atoms, 3×3×3 k-mesh, 7×7×7 k-mesh for the density of states): 40 to 62 s each on 16 vCPUs (Intel Xeon).", "Of these, the runs added for the analysis of the shells (methods run: r²SCAN+rVV10) used 11 vCPU-minutes.", "Of these, the runs added for the analysis of the band edges (methods run: r²SCAN+rVV10) used 17 vCPU-minutes.", "A calculation may also rest on runs that weren't added for it."]}}